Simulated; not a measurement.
{"formula": "AlSiCN", "space_group": "P3m1", "property": "vacancy", "of": {"defect": "N vacancy", "charge": 0}, "method": {"name": "r²SCAN supercell, relaxed in a fixed cell", "program": "dft", "known_error": "In 25 pure metals the vacancy's energy was 0.3 eV from the measured one on average and up to 1.1 eV off, and five vacancies other than O's in compounds with a gap were 0.2 to 1.1 eV too low; no alloy or metallic compound was checked, and of magnetic compounds only two oxides, whose O vacancies were 0.3 and 0.9 eV too high."}, "notes": ["It is in a supercell of 96 atoms that repeats every 10.0 Å.", "In the compound the chemical potential of N is at most its element's, and wherever it is lower, the vacancy costs less by as much.", "Only the neutral defect was calculated, though in a crystal with a gap a charged one may cost less.", "The remaining notes are on the crystal's structure and ground state.", "The gap in r²SCAN is typically 20 to 30% too narrow, by our tests."], "values": {"formation_energy_with_its_atom_put_in_its_element_eV": 6.16, "the_same_with_no_atom_moved_eV": 6.3, "element_as": "N₂ molecules", "change_of_net_moment_muB": 1.0}, "structure": {"cell": {"a": 3.091, "c": 5.022}, "sites": [["Al", "1a", 0, 0, 0], ["Si", "1b", "1/3", "2/3", 0.4894], ["C", "1a", 0, 0, 0.6011], ["N", "1b", "1/3", "2/3", 0.1293]], "relaxed_in": "r²SCAN", "starting_structure": "a calculated one from the Materials Project"}, "ground_state": {"method": "r²SCAN", "program": "dft", "energy_above_hull_meV_per_atom": 38, "magnetic_order": "none"}, "notes_on_the_results": {"notes": ["Relaxing moves the nearest atoms: 1 Si by 0.07 Å outwards; 3 Al by 0.06 Å inwards.", "The crystal's gap in r²SCAN is 3.88 eV, and the vacancy leaves 1.0 electrons in it, about 2.5 eV above the valence band, and 5.0 empty states in it, about 3.5 eV above the valence band.", "A learned potential (PET-OMat) gave DFT its first guess, and found no other low minimum by pushing the atoms around this vacancy."]}, "run_times": {"this_property": ["The learned potential PET-OMat, relaxations of a supercell with a vacancy (95 atoms, 1 defect position): 32 s on 16 vCPUs (AMD EPYC).", "r²SCAN relaxation in a fixed cell, 2 runs (2×2×2 k-mesh, 5 steps): 30 s (96 atoms) and 62 s (95 atoms) on 4 vCPUs (Intel Xeon).", "r²SCAN relaxation in a fixed cell (95 atoms, 2×2×2 k-mesh, spin-polarised, 4 steps): 14 s on 16 vCPUs (AMD EPYC).", "r²SCAN single point, 5 runs: from 3 s (4 atoms, 648 k-points) to 79 s (95 atoms, 2×2×2 k-mesh, spin-polarised) on 4 vCPUs, summing to 2.5 min.", "r²SCAN single point (95 atoms, 3×3×3 k-mesh, spin-polarised): 30 s on 16 vCPUs (AMD EPYC).", "Together these used 36 vCPU-minutes.", "Its runs, timed or not, include those on the perfect crystal, but not any shared ones behind its element's energy."]}}